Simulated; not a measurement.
{"formula": "La2MnGa6", "space_group": "Fm-3m", "property": "magnetic ground state among collinear orders", "method": {"name": "r²SCAN", "program": "dft", "known_error": "On metals of V to Ni other than oxides and halides in our tests, it told rightly whether a magnet has a net moment or is an antiferromagnet in 82 of 96, made strong magnets' net moments 14% too large on average, and gave moments to 13 of 22 that have no magnetic order. Its competing phases and elements may have used any of our builds. Put on one zero, their energies agreed within 0.13 meV per atom in nine of ten, but about one magnetic run in fifty ended in another state."}, "notes": ["The moments are spins alone, and a site's is that within a sphere whose radius is about 0.4 of its atom's shortest bond.", "The polarisation is averaged over about 0.1 eV.", "Moments that are too large can reverse the polarisation's sign, as they do in iron.", "In our tests r²SCAN made most magnetic metals' net moments too large, a few by over half. A weak moment can be several times too large, and even a large one may not be real."], "caution": "Some of these results are doubtful; see the notes after them.", "structure": {"cell": {"a": 9.03}, "sites": [["La", "8c", 0.25, 0.25, 0.25], ["Mn", "4a", 0, 0, 0], ["Ga", "24e", 0.2877, 0, 0]], "relaxed_in": "r²SCAN", "starting_structure": "a calculated one from the Open Quantum Materials Database"}, "values": {"magnetic_order": "ferromagnetic", "kind_of_order_is_decided_in_this_method": true, "net_moment_μB_per_formula_unit": 2.82, "magnetisation_T": 0.18, "site_moments_μB": {"La": -0.05, "Mn": 3.44, "Ga": -0.05}, "spin_polarisation_at_fermi_level_percent": 8, "list_of_orders": [{"order": "parallel spins", "energy_meV_per_magnetic_atom": 0}, {"order": "spins opposed in 1/4 of the Mn–Mn pairs at 6.39 Å", "energy_meV_per_magnetic_atom": 18.9}, {"order": "spins opposed in half of the Mn–Mn pairs at 6.39 Å", "energy_meV_per_magnetic_atom": 48}, {"order": "spins opposed in 2/3 of the Mn–Mn pairs at 6.39 Å", "energy_meV_per_magnetic_atom": 102}]}, "ground_state": {"method": "r²SCAN", "program": "dft", "energy_above_hull_meV_per_atom": 5}, "notes_on_the_results": {"notes": ["By their coarse meshes of k-points, the list's energies can be several meV off.", "This is the lowest state found from four collinear starts. The list's distances and energies, per Mn, are from rougher runs with fewer k-points, on the structure relaxed from parallel spins. With the two compared states relaxed and with the full k-points, the best other state lies 17.3 meV per Mn higher. The best other state turns over less often than the simplest orders do, as with two layers up and two down, or unevenly, as with one spin in four. Against parallel spins, the lowest of the simplest lies at +57 meV per Mn with the full k-points."]}}